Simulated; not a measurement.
{"formula": "Cs6MgBr8", "space_group": "Fm-3m", "property": "orbital make-up of the electronic states", "method": {"name": "r²SCAN+rVV10, with Löwdin's projections of the states", "program": "our DFT code", "known_error": "In our tests on 61 crystals, our DFT code and VASP agreed within 0.05 eV on a centre and 1 point on a share nine times in ten, but another choice of orbitals often changes a share by 10 to 60% of itself, and typically moves a centre by 0.1 eV, or by 0.3 for an early metal's d and 0.7 for a metal's p."}, "notes": ["Our DFT code projects the states on free atoms' orbitals, made orthogonal by Löwdin's method, and our own script averages over energy, so counts and shares are approximate.", "A shell's centre is the mean energy of the middle 80% of its filled states, over all its element's atoms, and its marks are the means around their 10% and 90% points. Its count includes its share of the bonds, so a formally empty shell has one too.", "Energies are from the valence-band top, and states are counted down to −17 eV. A shell may have gaps between its marks, so its centre is a mean and needn't be a level. Weight in a distant band can pull a mark far out, and the centre too.", "The shares of the highest filled and the lowest empty state are means over any states that are degenerate with them. Those within 0.3 eV can differ, since a flatter band nearby can outweigh that state.", "The empty d shell of Cs isn't projected on, so the other atoms' shares take in part of that weight.", "These states are calculated without spin–orbit coupling, which would split Br 4p and Cs 5p.", "The remaining notes are on the crystal's structure and ground state.", "The gap of a halide in r²SCAN+rVV10 is typically 25 to 35% too narrow, by our tests."], "caution": "Some of these results are doubtful; see the notes after them.", "values": {"filled_shells": {"Cs 5p": {"electrons_per_atom": 6.0, "centre_eV": -6.59, "lower_mark_eV": -6.7, "upper_mark_eV": -6.5}, "Br 4p": {"electrons_per_atom": 5.8, "centre_eV": -0.67, "lower_mark_eV": -1.6, "upper_mark_eV": -0.1}}, "shares_within_0.3_eV_of_the_valence_band_top_percent": {"Br 4p": 97, "the rest": 3}, "shares_within_0.3_eV_of_the_conduction_band_bottom_percent": {"Br 4p": 2, "the rest": 98}, "shares_of_the_highest_filled_state_percent": {"Br 4p": 98, "the rest": 2}, "shares_of_the_lowest_empty_state_percent": {"Br 4p": 1, "the rest": 99}}, "structure": {"cell": {"a": 14.122}, "sites": [["Cs", "24d", 0, 0.25, 0.25], ["Mg", "4a", 0, 0, 0], ["Br", "8c", 0.25, 0.25, 0.25], ["Br", "24e", 0.1944, 0, 0]], "relaxed_in": "r²SCAN+rVV10", "starting_structure": "a calculated one, made by putting other elements into a structure from the Materials Project or the Crystallography Open Database and relaxing it with the learned potential PET-OMat"}, "ground_state": {"method": "r²SCAN+rVV10", "program": "our DFT code", "energy_above_hull_meV_per_atom": 78, "magnetic_order": "none"}, "notes_on_the_results": {"notes": ["The highest energy at which Cs 5p holds most of the states is −6.38 eV, and the next band begins 3.95 eV above that.", "The rest of the states lies in shells that aren't named, such as most elements' outer s, or in no orbital, as between the atoms. At the conduction-band bottom it is so large that the named shells are a poor description. Most metals' empty p shells aren't projected on, so their neighbours' counts and shares take in part of that weight."]}, "run_times": {"this_property": ["Our DFT code, r²SCAN+rVV10 single point with density of states (15 atoms, 3×3×3 k-mesh, 7×7×7 k-mesh for the density of states): 26 s on 16 vCPUs (Intel Xeon)."]}}